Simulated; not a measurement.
{"formula": "Ca3Bi5", "space_group": "I-4m2", "property": "orbital make-up of the electronic states", "method": {"name": "r²SCAN+rVV10, with Löwdin's projections of the states", "program": "our DFT code", "known_error": "In our tests on 61 crystals, our DFT code and VASP agreed within 0.05 eV on a centre and 1 point on a share nine times in ten, but another choice of orbitals often changes a share by 10 to 60% of itself, and typically moves a centre by 0.1 eV, or by 0.3 for an early metal's d and 0.7 for a metal's p."}, "notes": ["Our DFT code projects the states on free atoms' orbitals, made orthogonal by Löwdin's method, and our own script averages over energy, so counts and shares are approximate.", "A shell's centre is the mean energy of the middle 80% of its filled states, over all its element's atoms, and its marks are the means around their 10% and 90% points. Its count includes its share of the bonds, so a formally empty shell has one too.", "Energies are from the Fermi level, and states are counted down to −17 eV. A shell may have gaps between its marks, so its centre is a mean and needn't be a level. Weight in a distant band can pull a mark far out, and the centre too.", "Densities of states are of both spins, and are converged to about 5%, except beside narrow peaks and in dips. Those at the Fermi level are averaged over about 0.1 eV, so beside a steep edge they take in its tail.", "The rest of the states lies in shells that aren't named, such as most elements' outer s, or in no orbital, as between the atoms. Most metals' empty p shells aren't projected on, so their neighbours' counts and shares take in part of that weight.", "The empty d shell of Ca is projected on for the shares, and not for the counts.", "The d shell of Ca is wide enough to take in part of the neighbours' states, so its weight at the Fermi level can be too high.", "These states are calculated without spin–orbit coupling, which would split Bi 6p."], "structure": {"cell": {"a": 4.763, "c": 21.458}, "sites": [["Ca", "2a", 0, 0, 0], ["Ca", "4f", 0, 0.5, 0.1396], ["Bi", "2b", 0, 0, 0.5], ["Bi", "4e", 0, 0, 0.2587], ["Bi", "4f", 0, 0.5, 0.6216]], "relaxed_in": "r²SCAN+rVV10", "starting_structure": "a calculated one from the Alexandria database"}, "values": {"filled_shells": {"Bi 6s": {"electrons_per_atom": 1.9, "centre_eV": -10.98, "lower_mark_eV": -12.3, "upper_mark_eV": -7.1}, "Bi 6p": {"electrons_per_atom": 3.8, "centre_eV": -2.64, "lower_mark_eV": -5.1, "upper_mark_eV": -0.8}}, "states_at_the_fermi_level_per_eV_per_atom": 0.43, "mean_states_per_eV_per_atom_in_ranges_from_the_fermi_level": {"−1.5 to 0 eV": 0.46, "−0.3 to 0 eV": 0.37, "0 to 0.3 eV": 0.4, "0 to 1.5 eV": 0.51}, "shares_at_the_fermi_level_percent": {"Bi 6p": 65, "Ca 3d": 24, "Bi 6s": 4, "the rest": 7}, "states_at_the_fermi_level_per_eV_per_atom_of_its_element": {"Ca 3d": 0.28, "Bi 6s": 0.028, "Bi 6p": 0.44}}, "ground_state": {"method": "r²SCAN+rVV10", "program": "our DFT code", "energy_above_hull_meV_per_atom": 90, "magnetic_order": "none"}, "notes_on_the_results": {"notes": ["Within 1.5 eV of the Fermi level the density of states, per eV and atom and averaged over about 0.1 eV, is highest (0.73) at +0.40 eV. It stays above half of that from +0.18 to +0.97 eV. Within 1.5 eV of the Fermi level it is lowest (0.24) at +1.15 eV."]}, "run_times": {"this_property": ["Our DFT code, r²SCAN+rVV10 single point with density of states, 2 runs (8 atoms, 8×8×8 k-mesh, 14×14×14 k-mesh for the density of states): 39 to 50 s each on 16 vCPUs (AMD EPYC).", "Of these, the runs added for the analysis of the shells (methods run: r²SCAN+rVV10) used 13 vCPU-minutes.", "Of these, the runs added for the analysis of the Fermi level (methods run: r²SCAN+rVV10) used 10 vCPU-minutes.", "A calculation may also rest on runs that weren't added for it."]}}